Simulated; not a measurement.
{"formula": "LaAl4", "space_group": "I4/mmm", "property": "plasma frequency and Fermi velocity", "method": {"name": "r²SCAN", "program": "The DFT code and BoltzTraP2 26.3.1", "known_error": "In our tests on 28 metals, its plasma frequencies missed the measured ones by 13% in the median and were mostly too high, most of all in the magnets Fe and FeSn, at 1.7 and 2.6 times the measured."}, "notes": ["BoltzTraP2 interpolated the bands from 444 irreducible k-points. The sums over the Fermi surface are at 300 K, without spin–orbit coupling. The plasma frequency is Drude's, unscreened. All electrons are taken to have one mean free path λ, which isn't calculated. Correlations that make electrons heavier are left out."], "values": {"plasma_frequency_eV": 5.03, "rms_fermi_velocity_1e5_m_per_s": 6.34, "resistivity_times_mean_free_path_1e-16_ohm_m2": 13.6, "lowest_plasma_frequency_eV": 4.89, "highest_plasma_frequency_eV": 5.29, "resistivity_times_mean_free_path_along_best_axis_1e-16_ohm_m2": 11.3, "resistivity_times_mean_free_path_along_worst_axis_1e-16_ohm_m2": 15.2}, "structure": {"cell": {"a": 4.366, "c": 11.133}, "sites": [["La", "2a", 0, 0, 0], ["Al", "4d", 0, 0.5, 0.25], ["Al", "4e", 0, 0, 0.3846]], "relaxed_in": "r²SCAN", "starting_structure": "a calculated one from the Materials Project"}, "ground_state": {"method": "r²SCAN", "program": "dft", "energy_above_hull_meV_per_atom": 5, "magnetic_order": "none"}, "notes_on_the_results": {"notes": ["The plasma frequency is 4.89 eV in the ab plane and 5.29 along c, with a root mean square of 5.03. On their own k-mesh, these sums have 0.51 states per eV and atom at the Fermi level.", "The resistivity times λ is 15.2 × 10⁻¹⁶ Ω m² in the ab plane and 11.3 along c, with a harmonic mean of 13.6.", "The remaining notes are on the crystal's structure and ground state.", "The crystal's relaxation began in space group Imm2 with 15 atoms in the primitive cell, and ended within 0.03 Å of the higher symmetry of space group I4/mmm."]}, "run_times": {"this_property": ["r²SCAN single point with band energies, 4 runs (5 atoms, 400 k-points): from 7 s (bands at 89 k-points) to 11 s (bands at 320 k-points) on 4 vCPUs (AMD EPYC), summing to 36 s.", "r²SCAN single point with band energies (5 atoms, 400 k-points, bands at 444 k-points): 6 s on 16 vCPUs (AMD EPYC).", "BoltzTraP2, band interpolation and Boltzmann transport, 3 runs (5 atoms, 4 bands): from 10 s (89 irreducible k-points) to 14 s (180 irreducible k-points) on 4 vCPUs (Intel Xeon), summing to 36 s.", "Together these used 6.4 vCPU-minutes."]}}